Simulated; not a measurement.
{"material": "amorphous Al₅₅Ge₄₀Si₅ oxide", "nominal_atomic_percent": {"Al": 20.18, "Ge": 14.68, "O": 63.3, "Si": 1.83}, "how_its_cells_were_made": "The learned potential PET-MAD-S 1.6 cooled 6 melts of about 99 atoms (starting temperature 3300 to 3700 K) at 72 to 81 K/ps, with its pressure corrected to DFT's, to 45% of their starting temperature, and then to 300 K in a few ps. VASP, in r²SCAN+rVV10 without spin, then relaxed each glass's atoms and volume at 0 K. Springs kept the hot anions from pairing. So fast a quench leaves more disorder than a real glass has, and the composition may really crystallise or unmix.", "cell": "Number 6 of 6. One cell's values scatter about the glass's.", "atoms_in_the_cell": {"Al": 20, "Ge": 14, "O": 62, "Si": 2}, "structure": {"method": "A learned potential's quench, last relaxed in r²SCAN+rVV10 by our DFT code.", "cubic_cell_side_angstrom": 10.167, "positions_angstrom": {"Al": [[1.42, 4.9, 9.54], [4.97, 7.75, 8.93], [9.84, 4.15, 2.1], [5.97, 6.2, 1.18], [8.67, 0.4, 0.42], [3.24, 4.58, 4.47], [0.97, 9.07, 1.97], [6.83, 8.0, 6.63], [4.38, 0.26, 9.89], [10.06, 6.62, 7.25], [1.44, 0.92, 0.25], [6.34, 0.63, 4.91], [3.85, 3.79, 1.26], [4.37, 8.5, 1.97], [3.39, 2.75, 8.65], [6.01, 1.13, 2.2], [9.33, 2.33, 8.49], [5.89, 3.36, 4.82], [0.68, 5.65, 4.54], [1.98, 8.22, 9.18]], "Ge": [[9.2, 7.63, 9.93], [3.31, 1.69, 5.87], [1.74, 2.06, 3.17], [3.69, 9.23, 6.39], [8.56, 6.81, 2.46], [7.25, 5.68, 8.75], [2.34, 6.27, 1.67], [8.98, 0.51, 6.27], [8.59, 9.69, 3.45], [7.03, 3.2, 0.52], [3.12, 6.29, 7.24], [0.83, 3.69, 6.78], [6.42, 1.78, 7.94], [7.85, 5.4, 5.92]], "O": [[9.99, 1.46, 9.93], [5.81, 0.44, 8.92], [8.99, 5.99, 8.98], [5.03, 2.83, 8.23], [6.77, 6.06, 2.78], [3.67, 8.91, 9.41], [2.07, 6.6, 10.05], [2.6, 8.07, 2.0], [8.38, 9.12, 9.72], [4.98, 4.87, 3.97], [1.77, 0.74, 1.99], [4.14, 3.15, 5.34], [5.26, 7.68, 0.63], [6.68, 7.33, 8.45], [0.68, 7.12, 5.57], [8.41, 7.04, 6.58], [2.62, 8.85, 5.05], [6.53, 2.0, 6.16], [9.91, 2.23, 6.75], [7.03, 4.73, 7.33], [4.87, 7.65, 3.41], [1.54, 5.52, 7.71], [1.52, 4.17, 5.14], [1.22, 9.37, 0.15], [0.28, 7.8, 8.57], [9.69, 5.02, 6.22], [10.08, 7.51, 1.44], [7.44, 4.22, 4.76], [2.54, 7.99, 7.42], [5.96, 2.02, 3.71], [0.32, 3.71, 8.63], [3.01, 1.39, 9.76], [5.38, 2.85, 1.17], [3.08, 0.51, 7.21], [2.92, 3.91, 9.88], [4.07, 5.52, 1.53], [3.02, 3.24, 2.77], [0.17, 9.55, 6.31], [3.5, 5.91, 5.66], [6.81, 9.99, 3.24], [8.34, 7.96, 3.74], [8.33, 3.99, 1.32], [4.59, 0.32, 5.29], [9.4, 10.01, 1.92], [7.36, 1.43, 1.04], [4.73, 0.05, 1.5], [2.41, 2.88, 7.2], [0.2, 2.78, 2.95], [0.97, 4.87, 1.13], [4.3, 6.16, 8.49], [5.08, 8.41, 7.07], [6.34, 4.95, 10.09], [8.8, 0.9, 4.55], [9.53, 5.52, 3.28], [7.34, 9.58, 5.95], [8.26, 0.92, 7.85], [2.1, 5.78, 3.39], [7.81, 6.9, 0.86], [0.48, 9.04, 3.71], [1.98, 1.42, 4.75], [7.61, 2.86, 9.02], [6.38, 6.67, 5.4]], "Si": [[5.65, 6.37, 3.98], [1.02, 8.7, 5.19]]}}, "density": {"method": "The volume that VASP's r²SCAN+rVV10 gave after the learned potential's quench.", "known_error": "It was 4% from the measured density (root mean square) in 45 oxide glasses and dense films.", "g_per_cm3": 4.12}, "thermal_conductivity": {"method": "Calculated by the harmonic theory of Allen and Feldman, in r²SCAN+rVV10 without spin, by our plane-wave PAW DFT code. That relaxed the cell's atoms again at its volume, to 0.003 eV/Å, and found its force constants by perturbation theory, at 500 eV and Γ. They were interpolated to 4×4×4 wavevectors, with the long-ranged forces of the Born charges. A mode's diffusivity sums its couplings to the others by the heat flux, and we gave that sum's delta function a Gaussian's standard deviation of 1.5 meV, which is four spacings of the lower half of the modes. The modes have Bose–Einstein statistics, and the structure is frozen at every temperature. Anharmonicity, the long free paths of sound waves, any electrons' heat and a film's interfaces are left out.", "known_error": "It usually reads low, and it failed its check on films. For about 55 bulk oxide glasses at room temperature, it gave a median 0.8 of the measured value, and 0.65 to 1.1 for eight in ten. About a quarter of those were measured as diffusivities, which we multiplied by our own heat capacities. For 19 oxide and nitride films the median was 0.8 too, but that range was 0.5 to 1.6, and it predicted the changes between one laboratory's films no better than assuming none. In–Zn and In–Ga–Zn oxides read 0.45 to 0.75, and no oxide of Hf or Zr could be checked. Other temperatures are nearly unchecked, and the cold values can be much lower still, as Si₃N₄'s was at 100 K.", "cautions": ["Some of these results are doubtful; see the notes after them."], "at_300_k_w_per_m_k": 1.13, "along_x_y_and_z_at_300_k_w_per_m_k": [1.12, 1.09, 1.18], "by_temperature_w_per_m_k": {"100 K": 0.463, "150 K": 0.706, "200 K": 0.892, "250 K": 1.03, "300 K": 1.13, "400 K": 1.26, "500 K": 1.33, "600 K": 1.38}, "notes_on_the_results": {"cautions": ["In this cell, halving or doubling the Gaussian changes the value at 100 K by 15%."]}}, "dielectric_response": {"method": "Perturbation theory in r²SCAN+rVV10 by our DFT code, on a shifted 2×2×2 mesh, with the ions' part from the harmonic modes at Γ. One soft mode can dominate that part in a cell.", "known_error": "These weren't themselves checked against measurements. In 356 oxide cells both constants were a median 2% above those of a method in VASP, whose static constant erred by about 25% against measured oxides. That one was 1.6 to 1.8 times too high for five of nine films with much La or Zr, and only 0.4 to 0.6 of the four highest measured constants, those of Nb₂O₅, SrTa₂O₆, LaLuO₃ and a bismuth borate.", "electronic_dielectric_constant": 3.13, "static_dielectric_constant": 9.62, "mean_born_charges_e": {"Al": 2.92, "Ge": 3.55, "O": -1.86, "Si": 3.45}}, "run_times": ["r²SCAN+rVV10 relaxation, perturbation theory with a field and Allen–Feldman sums in our DFT code (98 atoms): 363 s on 16 vCPUs (AMD EPYC)."]}